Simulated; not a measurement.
{"formula": "BaSr2As2", "space_group": "P-3m1", "property": "large polarons", "method": {"name": "r²SCAN+rVV10, by Fröhlich's model and Feynman's solution of it, from the band masses, the Born charges and the vibrations at Γ, with the response to a field in r²SCAN", "program": "dft", "known_error": "In our tests on six simple semiconductors and halides, the electrons' coupling lay within 20% of the value that follows from measurements in five (listed by Devreese, arXiv:cond-mat/0004497) and was half of it in CuCl (whose measured phonon we took from memory), and holes, edges of d or f bands and compounds of Pb, Bi or Po weren't tested."}, "notes": ["Spin–orbit coupling is left out. Where an edge is made of the levels of As, other than s levels, it can change that carrier's mass severalfold, and the other values change with the mass.", "Masses are in electron masses, at the polar phonons' energy from each band edge, and α is the Fröhlich coupling. The model leaves out short-range forces, which can trap a carrier whatever its α.", "Here k is in the reciprocal vectors of the cell that is given.", "The remaining notes are on the crystal's structure and ground state.", "The gap in r²SCAN+rVV10 is typically 20 to 30% too narrow, by our tests."], "caution": "Some of these results are doubtful; see the notes after them.", "structure": {"cell": {"a": 5.116, "c": 7.905}, "sites": [["Ba", "1a", 0, 0, 0], ["Sr", "2d", "1/3", "2/3", 0.3496], ["As", "2d", "1/3", "2/3", 0.7591]], "relaxed_in": "r²SCAN+rVV10", "starting_structure": "a calculated one from the Alexandria database"}, "values": {"electron_frohlich_coupling": 1.85, "electron_polaron_binding_meV": 37, "electron_polaron_mass_m_e": 0.98, "hole_frohlich_coupling": null, "hole_polaron_binding_meV": null, "hole_polaron_mass_m_e": null, "mean_longitudinal_polar_phonon_meV": 20}, "ground_state": {"method": "r²SCAN+rVV10", "program": "dft", "energy_above_hull_meV_per_atom": 2, "magnetic_order": "none"}, "notes_on_the_results": {"notes": ["ε∞ is 6.53 and ε₀ is 14.3, and 1/ε∞ − 1/ε₀, as a mean over directions, is 0.0832. The longitudinal polar modes that screen most lie between 10 and 25 meV.", "Electrons, at M: the conductivity mass is 0.68, and α uses ⟨√m⟩² = 0.70. Summed over the polar modes, α is 1.85, and with a mean phonon of 20 meV the length √(ħ/2mω) is 16.6 Å. The polaron is bound by 37.4 meV, and its mass is 0.98.", "Holes, at a point near k = (0.17, 0.16, 0.49): the conductivity mass is 1.3, and α uses ⟨√m⟩² = 1.5. Summed over the polar modes, α is 2.72, and with a mean phonon of 20 meV the length √(ħ/2mω) is 11.3 Å. The polaron is bound by 55.5 meV, and its mass is 2.5. With the band's anisotropy, the coupling is taken to add to the polaron's mass as α = 3.12 would in a round band. By direction and band, the masses run from about 0.79 to 5.1 or more, so one mass stands for them only roughly. None of these numbers for the holes counts as a value, since in r²SCAN+rVV10 another valley at a point near k = (0.07, 0, 0), or a flat stretch of the band, lies within 0.05 eV of their edge, and the model leaves that out."]}, "run_times": {"this_property": ["r²SCAN+rVV10 finite-difference Γ-point phonons with their ground state (5 atoms, 108 k-points): 17 s on 16 vCPUs (AMD EPYC).", "r²SCAN DFPT permittivity and Born charges with their ground state (5 atoms, 108 k-points, further k-points of its own for the field's response): 32 s on 4 vCPUs (AMD EPYC).", "r²SCAN+rVV10 single point with band energies, 6 runs (5 atoms, 75 k-points): from 5 s (bands at 1 k-point) to 11 s (bands at 98 k-points) on 4 vCPUs (AMD EPYC), summing to 44 s.", "r²SCAN+rVV10 single point with band energies (5 atoms, 75 k-points, bands at 393 k-points): 10 s on 16 vCPUs (AMD EPYC).", "Together these used 12 vCPU-minutes."]}}